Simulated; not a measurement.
{"material": "Pnma FeB(110) on R-3m PdCoO₂(01-12)", "family": "joints between two conductors", "design": {"substrate": "PdCoO2", "film": "FeB", "fit": 1}, "method": "One abrupt interface between two stoichiometric slabs in vacuum, at 0 K, with the film strained to the substrate. Indices are on the axes of each space group's standard setting. Each crystal was relaxed beforehand in r²SCAN+rVV10 in VASP. The learned potential PET-MAD ranked its faces and endings, and with D3 chose the arrangement, and but for magnetic metals and some other magnets set the film's thinning and inner displacements and each slab's far face, which DFT holds as they are. r²SCAN+rVV10 in our DFT code (PAW, 480 eV, dipole correction) relaxed up to 6 Å on each side of the interface, and the same atoms of each slab alone, for up to three pairs of endings. The values are those of the pair with the highest work of separation less the cost of its two cuts, which is the potential's less what the bare slabs gain in DFT.", "check_against_measurements": {"summary": "The works were compared with published values for 30 pairs. The 6 pairs of solid elements, whose values rest on estimated surface energies, were 0.27 J/m² off (root mean square), but the 24 of a metal on a carbide, nitride or boride, mostly measured as liquid drops and then raised by 28% (the median by which the solid metals' calculated surface energies exceed their liquids' measured surface tensions), were 1.3 J/m² too high on average, and their differences hardly beat predicting none (1.15 against 1.26 J/m²). The work functions of 41 faces, nearly all of elements, were 0.31 eV off, and 0.11 eV too low on average. Works between other compounds, and the distance, are unchecked. About a fifth of the library was added after this comparison: most of its magnets, ordered alloys and semimetals, every crystal of over 24 atoms, and those with Pr, Nd or a noble gas.", "properties": {"work of separation": {"bar": "missed, with an error in a change of 1.18 J/m², against a bar of 0.45 and 1.44 for predicting no change", "least_change_taken_as_resolved": "1.45 J/m²"}, "contact potential": {"bar": "missed, with an error in a change of 0.41 eV, against a bar of 0.30 and 0.82 for predicting no change", "least_change_taken_as_resolved": "0.45 eV"}}}, "warnings": ["r²SCAN often makes a magnetic metal's moments too large, as it may FeB's.", "Nothing tests how far the two crystals would react in time, or whether this interface could be grown. Other faces, endings or oxygen contents can give very different values."], "substrate": {"formula": "PdCoO2", "space_group": "R-3m", "lattice_lengths_A": [2.817, 2.817, 17.74], "face": "(01-12)", "cells_in_the_ending": 1, "outer_planes_before_relaxing": "O, PdCo at 0.5 Å, O at 1.1 Å, O at 2.4 Å", "on_the_relaxed_bare_face": "each element's outermost atom lies at a depth of 0.0 Å for O, 0.5 Å for Co and 0.6 Å for Pd", "bare_work_function_eV": 5.07}, "film": {"formula": "FeB", "space_group": "Pnma", "lattice_lengths_A": [5.477, 2.916, 4.067], "face": "(110)", "cells_in_the_ending": 1, "outer_planes_before_relaxing": "Fe, B₂ at 0.5 Å, Fe at 0.9 Å, Fe at 1.3 Å", "on_the_relaxed_bare_face": "each element's outermost atom lies at a depth of 0.0 Å for Fe and 0.2 Å for B", "note": "The lattice lengths are the unstrained crystal's, and the bare levels the strained film's.", "bare_work_function_eV": 4.85}, "fit": "2 cells of FeB(110) on 3 of PdCoO₂(01-12), with [1-10] along [01-1-1], in 51.8 Å² and 132 atoms; the film is strained by +3.9% and −1.2% in the plane and −1.5% along its normal", "values": {"work_of_separation_J_per_m2": 2.67, "shortest_distance_across_A": 1.41, "contact_potential_eV": -0.22}, "standard_errors": {"work_of_separation_J_per_m2": 0.05, "contact_potential_eV": 0.06, "shortest_distance_across_A": 0.01}, "definitions": {"work_of_separation_J_per_m2": "The energy to part the interface into two relaxed slabs, with the film still strained.", "shortest_distance_across_A": "The shortest distance between an atom of the substrate and one of the film.", "contact_potential_eV": "The film's work function less the substrate's, on the bare faces that join.", "standard_errors": "Rough allowances for tied endings, a field in a slab, charge in r²SCAN's bands or a semimetal's gap on the k-mesh. They aren't statistical, and leave out the method's own error."}, "search": ["the learned potential PET-MAD, with D3's dispersion, relaxed 32 placings of 2 pairs of endings, and has a work of separation of 2.99 J/m² for this one", "PdCoO₂ ends, before relaxing and in one cell of its face, in O, PdCo at 0.5 Å, O at 1.1 Å, O at 2.4 Å", "FeB ends, before relaxing and in one cell of its face, in Fe, B₂ at 0.5 Å, Fe at 0.9 Å, Fe at 1.3 Å", "the potential has no spin, and was given Cr in place of Fe", "in the search, magnetic FeB kept its bulk's structure throughout"], "other_endings": ["in the same DFT with FeB ending in B, Fe at 0.4 Å, Fe at 0.7 Å, B₂ at 1.2 Å (the cut goes through a plane of B₂, and leaves it partly filled, with B), which ranks 0.32 J/m² behind: contact potential −0.10 eV and work of separation 2.56 J/m², with a bare work function of 4.98 eV for FeB and B–O nearest across (its joined cell's furthest atom, of B, moved 0.30 Å)", "another pair of endings ties with the first, in this ranking or in the potential's alone, so its values could have come first"], "bonding": "shortest distance across 1.41 Å (B–O, the film's atom first); contacts within 1.17 times their covalent radii and 0.7 Å of both atoms' shortest: B–O 3.9 per nm² at 1.41–1.47 Å, B–Pd 3.9 per nm² at 2.08–2.30 Å, Fe–O 1.9 per nm² at 2.12 Å, Fe–Co 11.6 per nm² at 2.41–2.94 Å, Fe–Pd 3.9 per nm² at 2.49–2.53 Å", "magnetism": ["bulk FeB is ferromagnetic, with 2.2 µB on Fe and 2.0 µB for each formula unit, which came lowest from 10 collinear starts in VASP's r²SCAN before it was relaxed, by 5 meV for each magnetic atom; longer and non-collinear orders weren't tried, and the real crystal's may differ", "in our DFT code's spheres, which differ from VASP's, its magnetic atoms nearest the interface have 1.8 to 2.7 µB on Fe, against 2.3 to 2.6 µB on Fe at the bare face; inside the slab they have 2.1 to 2.2 µB on Fe", "with spins started as in the bulk, the joined cell has 80.9 µB, and its parts 79.3"], "moments_of_the_structures_atoms_bohr_magnetons": [-0.0, -0.03, 0.01, 0.0, -0.02, -0.0, 0.01, 0.01, -0.0, 0.0, -0.0, -0.0, 0.0, 0.01, 0.04, 0.02, -0.0, 0.4, 0.11, 0.1, -0.03, 0.01, -0.0, 0.0, 0.01, 0.01, -0.01, -0.0, 0.0, -0.0, 0.0, 0.0, -0.0, 0.01, 0.01, -0.0, 0.01, 0.16, 0.12, -0.02, -0.0, 0.01, 0.01, 0.0, 0.01, -0.0, 0.0, -0.0, -0.0, -0.0, -0.0, 0.0, -0.0, 0.01, 0.01, 0.02, 0.01, 0.43, 0.18, 0.01, 2.79, -0.12, -0.15, 2.29, 2.36, -0.05, -0.06, 2.21, 2.21, -0.07, -0.05, 2.1, 2.16, -0.05, -0.05, 2.17, 2.17, -0.05, -0.05, 2.17, 2.18, -0.06, -0.05, 2.23, 2.21, -0.05, -0.05, 2.36, 2.25, -0.06, -0.04, 2.44, 1.78, -0.02, -0.09, 2.51, 2.78, -0.12, -0.15, 2.3, 2.36, -0.05, -0.06, 2.21, 2.22, -0.06, -0.05, 2.12, 2.16, -0.05, -0.05, 2.14, 2.16, -0.05, -0.05, 2.16, 2.16, -0.05, -0.05, 2.11, 2.25, -0.05, -0.05, 2.34, 2.2, -0.07, -0.05, 2.14, 2.68, -0.03, -0.09, 2.53], "structure": {"cell_A": [[0.0, 6.133, 0.0], [-8.451, 0.0, 0.0], [0.0, 0.0, 35.84]], "symbols": "O Co Pd O O Co Pd O O Co Pd O O Co Pd O O Co Pd O O Co Pd O O Co Pd O O Co Pd O O Co Pd O O Co Pd O O Co Pd O O Co Pd O O Co Pd O O Co Pd O O Co Pd O Fe B B Fe Fe B B Fe Fe B B Fe Fe B B Fe Fe B B Fe Fe B B Fe Fe B B Fe Fe B B Fe Fe B B Fe Fe B B Fe Fe B B Fe Fe B B Fe Fe B B Fe Fe B B Fe Fe B B Fe Fe B B Fe Fe B B Fe Fe B B Fe", "substrate_atoms": 60, "positions_from_the_learned_potential_A": [[-4.23, 2.37, 6.66], [-5.63, 3.41, 7.2], [-4.22, 0.48, 7.23], [-4.22, 4.63, 7.64], [-5.63, 3.05, 9.0], [-4.23, 4.19, 9.51], [-5.63, 1.12, 9.54], [-5.63, 5.32, 10.04], [-4.22, 3.7, 11.34], [-5.63, 4.84, 11.87], [-4.23, 1.77, 11.87], [-4.22, 5.98, 12.38], [-5.64, 4.38, 13.7], [-4.24, 5.52, 14.2], [-5.64, 2.45, 14.24], [-5.63, 0.55, 14.74], [-4.27, 5.01, 16.0], [-5.57, 0.07, 16.64], [-4.22, 3.05, 16.63], [-4.11, 1.04, 17.27], [-1.41, 2.37, 6.66], [-2.82, 3.41, 7.2], [-1.41, 0.48, 7.23], [-1.41, 4.63, 7.64], [-2.82, 3.05, 9.0], [-1.41, 4.19, 9.51], [-2.82, 1.12, 9.54], [-2.82, 5.32, 10.04], [-1.41, 3.7, 11.34], [-2.82, 4.84, 11.87], [-1.41, 1.77, 11.87], [-1.41, 5.98, 12.41], [-2.82, 4.36, 13.69], [-1.4, 5.5, 14.23], [-2.84, 2.42, 14.19], [-2.82, 0.5, 14.74], [-1.39, 4.93, 16.11], [-2.85, 6.06, 16.59], [-1.42, 2.88, 16.47], [-1.49, 1.0, 17.27], [-7.04, 2.37, 6.66], [-8.45, 3.41, 7.2], [-7.04, 0.48, 7.23], [-7.04, 4.63, 7.64], [-8.45, 3.05, 9.0], [-7.04, 4.19, 9.51], [-8.45, 1.12, 9.54], [-8.45, 5.32, 10.04], [-7.04, 3.7, 11.34], [0.0, 4.84, 11.87], [-7.04, 1.77, 11.87], [-7.05, 5.98, 12.41], [-8.44, 4.36, 13.7], [-7.04, 5.52, 14.24], [-8.43, 2.42, 14.2], [-8.45, 0.51, 14.79], [-7.01, 5.07, 16.13], [-0.03, 6.08, 16.7], [-7.17, 3.03, 16.66], [-7.04, 1.04, 17.67], [-8.05, 5.21, 29.18], [-1.69, 5.9, 28.82], [-8.03, 3.17, 28.64], [-1.71, 3.86, 28.27], [-0.7, 1.47, 27.91], [-2.84, 2.15, 27.55], [-0.72, 5.56, 27.37], [-2.82, 0.11, 27.01], [-8.05, 3.86, 26.65], [-1.69, 4.54, 26.28], [-8.03, 1.82, 26.1], [-1.71, 2.5, 25.74], [-0.7, 0.12, 25.38], [-2.84, 0.8, 25.02], [-0.72, 4.21, 24.84], [-2.82, 4.89, 24.47], [-8.05, 2.5, 24.11], [-1.69, 3.19, 23.75], [-8.03, 0.46, 23.57], [-1.71, 1.15, 23.2], [-0.7, 4.89, 22.84], [-2.84, 5.58, 22.48], [-0.72, 2.85, 22.3], [-2.82, 3.54, 21.94], [-8.05, 1.15, 21.58], [-1.69, 1.84, 21.21], [-8.03, 5.24, 21.03], [-1.71, 5.93, 20.67], [-0.7, 3.54, 20.31], [-2.84, 4.22, 19.95], [-0.72, 1.5, 19.76], [-2.82, 2.18, 19.4], [-8.05, 5.93, 19.04], [-1.69, 0.48, 18.68], [-8.03, 3.89, 18.5], [-1.71, 4.57, 18.13], [-3.82, 5.21, 29.18], [-5.92, 5.9, 28.82], [-3.8, 3.17, 28.64], [-5.93, 3.86, 28.27], [-4.93, 1.47, 27.91], [-7.06, 2.15, 27.55], [-4.95, 5.56, 27.37], [-7.04, 0.11, 27.01], [-3.82, 3.86, 26.65], [-5.92, 4.54, 26.28], [-3.8, 1.82, 26.1], [-5.93, 2.5, 25.74], [-4.93, 0.12, 25.38], [-7.06, 0.8, 25.02], [-4.95, 4.21, 24.84], [-7.04, 4.89, 24.47], [-3.82, 2.5, 24.11], [-5.92, 3.19, 23.75], [-3.8, 0.46, 23.57], [-5.93, 1.15, 23.2], [-4.93, 4.89, 22.84], [-7.06, 5.58, 22.48], [-4.95, 2.85, 22.3], [-7.04, 3.54, 21.94], [-3.82, 1.15, 21.58], [-5.92, 1.84, 21.21], [-3.8, 5.24, 21.03], [-5.93, 5.93, 20.67], [-4.93, 3.54, 20.31], [-7.06, 4.22, 19.95], [-4.95, 1.5, 19.76], [-7.04, 2.18, 19.4], [-3.82, 5.93, 19.04], [-5.92, 0.48, 18.68], [-3.8, 3.89, 18.5], [-5.93, 4.57, 18.13]], "relaxed_positions_A": [[-4.23, 2.37, 6.66], [-5.63, 3.41, 7.2], [-4.22, 0.48, 7.23], [-4.22, 4.63, 7.64], [-5.63, 3.05, 9.0], [-4.23, 4.19, 9.51], [-5.63, 1.12, 9.54], [-5.63, 5.32, 10.04], [-4.22, 3.7, 11.34], [-5.63, 4.84, 11.87], [-4.23, 1.77, 11.87], [-4.22, 5.98, 12.39], [-5.6, 4.36, 13.69], [-4.18, 5.5, 14.21], [-5.59, 2.43, 14.22], [-5.58, 0.51, 14.73], [-4.13, 4.97, 16.01], [-5.48, -0.03, 16.64], [-4.12, 3.04, 16.65], [-4.07, 1.05, 17.2], [-1.41, 2.37, 6.66], [-2.82, 3.41, 7.2], [-1.41, 0.48, 7.23], [-1.41, 4.63, 7.64], [-2.82, 3.05, 9.0], [-1.41, 4.19, 9.51], [-2.82, 1.12, 9.54], [-2.82, 5.32, 10.04], [-1.41, 3.7, 11.34], [-2.82, 4.84, 11.87], [-1.41, 1.77, 11.87], [-1.4, 5.98, 12.39], [-2.78, 4.36, 13.69], [-1.35, 5.51, 14.21], [-2.78, 2.42, 14.2], [-2.77, 0.51, 14.73], [-1.3, 4.99, 16.02], [-2.73, 6.09, 16.59], [-1.31, 3.05, 16.49], [-1.35, 1.12, 17.13], [-7.04, 2.37, 6.66], [-8.45, 3.41, 7.2], [-7.04, 0.48, 7.23], [-7.04, 4.63, 7.64], [-8.45, 3.05, 9.0], [-7.04, 4.19, 9.51], [-8.45, 1.12, 9.54], [-8.45, 5.32, 10.04], [-7.04, 3.7, 11.34], [0.0, 4.84, 11.87], [-7.04, 1.77, 11.87], [-7.04, 5.98, 12.4], [-8.41, 4.36, 13.69], [-7.0, 5.51, 14.23], [-8.39, 2.42, 14.18], [-8.39, 0.52, 14.75], [-6.94, 5.01, 16.06], [0.11, 6.08, 16.68], [-7.0, 3.08, 16.67], [-6.86, 1.09, 17.31], [-8.18, 5.18, 29.3], [-1.82, 5.87, 28.94], [-8.16, 3.14, 28.76], [-1.84, 3.83, 28.4], [-0.83, 1.44, 28.04], [-2.96, 2.12, 27.67], [-0.85, 5.53, 27.49], [-2.95, 0.08, 27.13], [-8.18, 3.83, 26.77], [-1.82, 4.51, 26.41], [-8.16, 1.79, 26.23], [-1.84, 2.47, 25.86], [-0.83, 0.09, 25.5], [-2.96, 0.77, 25.14], [-0.85, 4.18, 24.96], [-2.95, 4.86, 24.59], [-8.18, 2.47, 24.23], [-1.82, 3.16, 23.87], [-8.16, 0.43, 23.69], [-1.84, 1.12, 23.33], [-0.83, 4.87, 22.95], [-2.99, 5.56, 22.58], [-0.88, 2.82, 22.41], [-2.93, 3.49, 22.04], [-8.22, 1.1, 21.68], [-1.79, 1.8, 21.28], [-8.14, 5.18, 21.17], [-1.86, 5.86, 20.79], [-0.84, 3.53, 20.38], [-3.02, 4.23, 20.0], [-0.88, 1.47, 19.8], [-2.97, 2.18, 19.54], [-8.21, 5.82, 19.27], [-1.49, 0.65, 18.45], [-8.13, 3.86, 18.52], [-1.78, 4.61, 18.38], [-3.95, 5.18, 29.3], [-6.05, 5.87, 28.94], [-3.93, 3.14, 28.76], [-6.06, 3.83, 28.4], [-5.06, 1.44, 28.04], [-7.19, 2.12, 27.67], [-5.08, 5.53, 27.49], [-7.17, 0.08, 27.13], [-3.95, 3.83, 26.77], [-6.05, 4.51, 26.41], [-3.93, 1.79, 26.23], [-6.06, 2.47, 25.86], [-5.06, 0.09, 25.5], [-7.19, 0.77, 25.14], [-5.08, 4.18, 24.96], [-7.17, 4.86, 24.59], [-3.95, 2.47, 24.23], [-6.05, 3.16, 23.87], [-3.93, 0.43, 23.69], [-6.06, 1.12, 23.33], [-5.04, 4.87, 22.95], [-7.2, 5.54, 22.61], [-5.09, 2.81, 22.41], [-7.15, 3.48, 22.06], [-3.98, 1.13, 21.61], [-6.02, 1.8, 21.28], [-3.93, 5.23, 21.1], [-6.07, 5.86, 20.8], [-5.01, 3.51, 20.41], [-7.22, 4.16, 20.05], [-5.23, 1.48, 19.72], [-7.24, 2.18, 19.61], [-4.02, 6.03, 18.98], [-6.3, 0.58, 18.56], [-3.91, 3.86, 18.55], [-6.0, 4.58, 18.44]], "largest_force_eV_per_A": 0.045}, "run_times": ["structure search with the learned potential PET-MAD and D3 (132 atoms): 323 s on 16 vCPUs (AMD EPYC).", "r²SCAN+rVV10 relaxation of a slab in our DFT code, 6 runs (60 to 132 atoms): 60 to 3,974 s each on 16 vCPUs (Intel Xeon).", "r²SCAN+rVV10 single point of a slab in our DFT code, 2 runs (132 atoms): 513 to 1,032 s each on 60 vCPUs (AMD EPYC, Intel Xeon).", "r²SCAN+rVV10 single point of a slab in our DFT code, 3 runs (60 to 72 atoms): 94 to 162 s each on 16 vCPUs (Intel Xeon)."]}